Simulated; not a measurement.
{"title": "Diffusion of Ca through NiSi, by Si vacancies", "series": ["Ca in silicides, on a non-metal's site", "Guests in NiSi, on the Si site"], "method": "Plane-wave PAW DFT in our DFT code, in a neutral periodic cell of the ideal crystal, of fixed size, at 0 K, with no zero-point energy or spin–orbit coupling. The learned potential PET-MAD-S 1.6 proposed starting structures, and gives none of the values. r²SCAN relaxed them with quicker settings: a 2×2×2 k-mesh, a smearing of 0.2 eV, coarser grids, larger cores for a host's late metals, and plane waves that fade out around 390 eV. r²SCAN's energies are single points at those structures, on a 6×6×6 mesh (interpolated from a coarser one) with that cutoff at 510 eV and a search for lower electronic and magnetic states, and are extrapolated from a smearing of 0.1 eV to none. PBEsol, RPBE and optB86b-vdW gave single points on the coarse mesh, with spin only where r²SCAN has moments and with those structures stretched to each one's own lattice, and take r²SCAN's correction for the mesh.", "search": "The potential found 37 forms and tried 190 paths between them. r²SCAN then made 39 relaxations, screened the saddles that could matter by single points, and made 41 climbing-image elastic bands, from bent starts. No saddle's vibrations were calculated. The search allows one vacancy, within 4.8 Å of the guest, and at most one host atom on a wrong site, so it leaves out clusters of vacancies. This is diffusion through the perfect lattice, while in a real film grain boundaries are often much faster.", "definitions": "The migration barrier is the highest saddle of the lowest path found on which the guest can travel without end, over the defect's lowest form. The pair has to travel as a whole, so the vacancy must also get round the guest, or leave it and come back. A binding energy is positive where the two attract. The activation energies are the highest saddle over the lone guest on its site, with and without the cost of making the vacancy, and hold at low temperature while few guests are paired. But where a vacancy costs less than the binding energy, most guests on these sites are paired in equilibrium, so the one with equilibrium vacancies counts from the pair, and equals the migration barrier. Clusters aren't allowed for. A guest that prefers another sort of site has to pay that difference too. A removed host atom goes to a reservoir at either of two limits. Each is where the host meets that pure element (face-centred cubic Ni; diamond-cubic Si) or, if that comes first, where the other element's vacancies cost nothing. Each method has its own limits, which are named as in r²SCAN. These are outer bounds, which ignore antisites, the host's other compounds and any that the guest would form. A relaxation volume is by how much the defect would swell the crystal at a fixed shape (which the bulk modulus also assumes), and directions are on the conventional cell's three axes.", "known_errors": "Against measurements, the main method's activation energies with equilibrium vacancies, taken at a pure element's chemical potential or midway between the two and not at these records' narrower limits, were 51% off on average (2.25 eV, and at worst 101% too high, for Mo in MoSi₂) for 10 cases in TiC, ZrC, NbC, NiAl, MoSi₂, TiSi₂, CoSi₂ and TiN, and 9 were too high. That misses our mark for the values. The other functionals erred alike. The cell's size and the search's limits explain a part. The rest, which wasn't tested, is probably that real samples are off stoichiometry, and diffuse by clusters of defects or along boundaries. So diffusion in a real film may be many decades faster. The barrier wasn't checked apart from the other terms. In tests, a final mesh 1.6 times as dense moved 9 barriers by 0.01 eV on average (0.4% of their size, and 0.03 eV at most), and 21 vacancies' formation energies by 0.03 eV on average (1.4% of their size, and 0.13 eV at most). Cells of twice the size moved 14 barriers by 0.09 eV on average (3.0% of their size, and 0.39 eV at most), and 12 vacancies' formation energies by 0.07 eV on average (2.3% of their size, and 0.29 eV at most). VASP in our DFT code's place moved 7 barriers by 0.01 eV on average (0.3% of their size, and 0.02 eV at most), and 4 vacancies' formation energies by 0.01 eV on average (0.3% of their size, and 0.02 eV at most). The search can miss a lower path or form. Of 53 routes that a test searched again, twice as hard and with other potentials, 4 ended with a saddle or a resting form over 0.1 eV lower, and 2 with one that much higher, by up to 23% of the barrier. Binding energies are less sure in proportion. The denser mesh moved 7 of them by 0.03 eV on average (9% of their size, and 0.06 eV at most), and the larger cells moved 10 by 0.04 eV (10%, and 0.14 eV at most).", "doubts": ["Some of these results are doubtful; see the notes after them."], "host": {"name": "NiSi", "structure": "MnP type", "space_group": "Pnma (62)", "r²SCAN lattice constants, Å": [5.113, 3.343, 5.57], "r²SCAN bulk modulus, GPa": 182, "supercell": "96 sites, at least 11.14 Å from their images", "formation energy, eV per atom": {"r²SCAN": -0.47, "PBEsol": -0.59, "RPBE": -0.46, "optB86b-vdW": -0.49}, "r²SCAN mean Bader charges, e": {"Ni": -0.53, "Si": 0.53}, "r²SCAN chemical potentials, in eV from the pure elements'": {"Ni-rich": {"Ni": 0.0, "Si": -0.95}, "Si-rich": {"Ni": -0.95, "Si": 0.0}}}, "values": {"migration barrier, eV": {"r²SCAN": 1.56, "PBEsol": 1.53, "RPBE": 1.44, "optB86b-vdW": 1.42}, "vacancy's formation energy, eV": {"against pure Si": {"r²SCAN": 1.65, "PBEsol": 2.08, "RPBE": 1.49, "optB86b-vdW": 1.74}, "Ni-rich": {"r²SCAN": 0.7, "PBEsol": 0.9, "RPBE": 0.56, "optB86b-vdW": 0.76}, "Si-rich": {"r²SCAN": 1.65, "PBEsol": 2.08, "RPBE": 1.49, "optB86b-vdW": 1.74}}, "activation energy with equilibrium vacancies, eV": {"Ni-rich": {"r²SCAN": 1.56, "PBEsol": 1.64, "RPBE": 1.44, "optB86b-vdW": 1.57}, "Si-rich": {"r²SCAN": 2.41, "PBEsol": 2.82, "RPBE": 2.22, "optB86b-vdW": 2.55}}, "binding energy of the lowest pair, eV": {"r²SCAN": 0.79, "PBEsol": 0.79, "RPBE": 0.7, "optB86b-vdW": 0.61}, "activation energy at a fixed concentration of vacancies, eV": {"r²SCAN": 0.76, "PBEsol": 0.74, "RPBE": 0.74, "optB86b-vdW": 0.81}, "r²SCAN binding energy of a pair 4.6 Å apart, partly with the quicker settings, eV": 0.19, "the path's highest hop that moves the guest": {"in which": "the guest moves 2.05 Å", "its top over the lowest pair, eV": {"r²SCAN": 1.3, "PBEsol": 1.37, "RPBE": 1.15, "optB86b-vdW": 1.31}}, "directions": "That barrier is for travel along [0 1 0] or any equivalent. A vacancy that goes further than 4.8 Å from the guest wasn't tried, and might open more directions at that barrier.", "migration barrier in all three dimensions (an upper bound), eV": {"r²SCAN": 1.78, "PBEsol": 1.82, "RPBE": 1.58, "optB86b-vdW": 1.69}, "agreement": "r²SCAN, PBEsol, RPBE and optB86b-vdW put the migration barrier from 1.42 to 1.56 eV, a spread of 9% of r²SCAN's value."}, "rates": {"about": "Each is log₁₀ of a rate in s⁻¹, as ν exp(−E/kT) with that functional's energy. ν is 4 THz, the frequency in a sine-shaped well of the limiting hop's r²SCAN height, length and mass. That leaves out the entropy and the number of equivalent hops, which can add two or more decades, and an error of 0.1 eV is 0.75 decades at 400 °C.", "one pair's passages over the highest saddle": {"100 °C": {"r²SCAN": -8.4, "PBEsol": -8.1, "RPBE": -6.8, "optB86b-vdW": -6.5}, "400 °C": {"r²SCAN": 0.9, "PBEsol": 1.1, "RPBE": 1.8, "optB86b-vdW": 2.0}, "800 °C": {"r²SCAN": 5.3, "PBEsol": 5.4, "RPBE": 5.8, "optB86b-vdW": 5.9}}}, "the lowest form, in r²SCAN": {"form": "The guest lies off the sites, 1.08 Å from the nearest. Empty or shared sites: Si (1.1 Å from the guest), Ni (1.5 Å from the guest), Si (1.7 Å from the guest), Si (3.6 Å from the guest). An atom of Si (3.0 Å from the guest) lies off the sites, 2.17 Å from an atom of Ni. An atom of Ni (3.0 Å from the guest) lies off the sites, 2.17 Å from an atom of Si.", "guest's nearest atoms' distances, Å": {"Ni": [2.63, 2.72, 2.87, 2.96, 3.02, 3.03, 3.23], "Si": [2.82, 2.85, 2.86, 3.03, 3.07, 3.26]}, "guest's Bader charge, e": 1.31, "guest's Bader volume, Å³": 12.1, "guest's moment, μB": 0.0, "relaxation volume, Å³": 6.7, "atoms around the guest (x y z from it, Å)": "Ni 0.06 0.89 2.47; Ni -2.43 -1.08 -0.57; Si -0.81 -2.70 0.05; Si 1.85 1.04 -1.89; Si 1.02 2.46 1.05; Ni 0.25 2.58 -1.22; Ni 2.83 -0.71 -0.51; Ni -2.45 0.76 1.59; Si 1.43 -2.50 -0.94; Ni 1.40 -0.99 -2.50; Si -1.27 -0.96 -2.62; Ni 2.67 0.86 1.59; Si -1.43 -0.87 2.79; Ni -2.36 2.47 -0.53; Ni 0.03 -2.63 2.26; Ni 0.08 0.87 -3.35"}, "the highest saddle, in r²SCAN": {"on a hop in which": "an atom of Si moves 2.92 Å and an atom of Ni moves 1.25 Å", "guest's nearest atoms' distances, Å": {"Ni": [2.55, 2.59, 2.75, 2.8, 2.87, 3.12, 3.14], "Si": [2.76, 2.85, 2.87, 2.91, 2.96, 3.14, 3.28]}, "guest's Bader charge, e": 1.25, "guest's Bader volume, Å³": 11.2, "guest's moment, μB": 0.0, "relaxation volume, Å³": 8.5, "atoms around the guest (x y z from it, Å)": "Ni -2.02 -1.53 -0.27; Ni 0.74 2.29 -0.96; Ni 0.61 0.35 2.66; Si 1.65 -1.47 1.66; Ni -2.02 0.28 1.92; Si 2.31 0.61 -1.56; Ni -1.96 2.08 -0.22; Si -0.85 -1.44 -2.33; Si 1.52 2.07 1.35; Si 1.11 -2.70 -0.51; Ni 0.53 0.45 -3.04; Si -2.80 0.27 -1.38; Ni 1.81 -1.42 -2.14; Si -1.03 2.02 -2.37; Ni 3.17 -1.29 -0.10; Si -0.93 -1.38 3.07"}, "path": {"about": "Energies here are r²SCAN's with the quicker settings, over form A, which is the lowest with the final ones. These hops can be repeated without end, and each round advances the guest by 1.67 Å along [0 1 0] on average.", "forms": {"A": {"energy, eV": 0.0, "form": "The guest lies off the sites, 1.08 Å from the nearest. Empty or shared sites: Si (1.1 Å from the guest), Ni (1.5 Å from the guest), Si (1.7 Å from the guest), Si (3.6 Å from the guest). An atom of Si (3.0 Å from the guest) lies off the sites, 2.17 Å from an atom of Ni. An atom of Ni (3.0 Å from the guest) lies off the sites, 2.17 Å from an atom of Si."}, "B": {"energy, eV": 0.47, "form": "The guest is on a site of Si, 0.4 Å from its centre. Empty or shared sites: Ni (2.0 Å from the guest), Si (4.3 Å from the guest). An atom of Ni (2.7 Å from the guest) lies off the sites, 2.31 Å from an atom of Si."}, "C": {"energy, eV": 1.11, "form": "The guest lies off the sites, 0.83 Å from the nearest. Empty or shared sites: Si (0.8 Å from the guest), Ni (1.5 Å from the guest), Si (2.7 Å from the guest). An atom of Ni (2.9 Å from the guest) lies off the sites, 2.11 Å from an atom of Si."}, "D": {"energy, eV": 0.33, "form": "The guest is on a site of Si, 0.67 Å from its centre. Empty site: Si (2.0 Å from the guest)."}, "E": {"energy, eV": 0.08, "form": "The guest lies off the sites, 1.23 Å from the nearest. Empty or shared sites: Si (1.2 Å from the guest), Ni (1.5 Å from the guest), Si (1.6 Å from the guest). An atom of Ni (3.0 Å from the guest) lies off the sites, 2.11 Å from an atom of Si."}}, "hops": [{"from": "A", "to": "B", "in which": "an atom of Si moves 2.45 Å and an atom of Ni moves 1.28 Å", "top, eV": 1.21}, {"from": "B", "to": "C", "in which": "an atom of Si moves 2.92 Å and an atom of Ni moves 1.25 Å", "top, eV": 1.55}, {"from": "C", "to": "C", "in which": "the guest moves 2.05 Å", "top, eV": 1.3}, {"from": "C", "to": "B", "in which": "an atom of Si moves 2.92 Å and an atom of Ni moves 1.25 Å", "top, eV": 1.55}, {"from": "B", "to": "A", "in which": "an atom of Si moves 2.45 Å and an atom of Ni moves 1.28 Å", "top, eV": 1.21}, {"from": "A", "to": "D", "in which": "an atom of Ni moves 1.45 Å and an atom of Si moves 1.02 Å", "top, eV": 0.48}, {"from": "D", "to": "E", "in which": "an atom of Ni moves 1.5 Å", "top, eV": 0.48}, {"from": "E", "to": "A", "in which": "an atom of Si moves 0.7 Å", "top, eV": 0.08}]}, "notes_on_the_results": {"doubts": ["A host atom's hop limits the path, and atoms can take wrong sites well under its top. Cycles with two host atoms on wrong sites weren't tried, so the barrier is an upper bound.", "The host's atoms are arranged otherwise in the lowest pair than round the lone vacancy. The other methods take r²SCAN's choice for each, which may itself make their binding energies differ."]}, "run_times": ["r²SCAN relaxation of the perfect supercell, in our DFT code (96 atoms): 26 s on 16 vCPUs (AMD EPYC).", "r²SCAN single points at the full cutoff, on the fine mesh with a search for lower electronic states, and on the coarse mesh, in our DFT code, 2 runs (95 to 96 atoms): 748 to 934 s each on 16 vCPUs (AMD EPYC).", "single points in PBEsol, RPBE, optB86b-vdW, in our DFT code, 2 runs (95 to 96 atoms): 66 to 81 s each on 8 vCPUs (AMD EPYC).", "relaxations of a reference crystal or molecule in each functional, in our DFT code, 8 runs (1 to 8 atoms): 6 to 66 s each on 8 vCPUs (AMD EPYC).", "a search for forms and paths with the learned potential PET-MAD-S 1.6, which only proposes structures (95 atoms): 1,782 s on 8 vCPUs (AMD EPYC).", "a stretch of the search for the lowest path, which is many r²SCAN relaxations and elastic bands, in our DFT code (95 atoms): 684 s on one H100.", "r²SCAN single points at the full cutoff, on the fine mesh with a search for lower electronic states, and on the coarse mesh, in our DFT code, 10 runs (95 to 96 atoms): 35 to 54 s each on one H100.", "single points in PBEsol, RPBE, optB86b-vdW, in our DFT code, 2 runs (95 to 96 atoms): 19 to 36 s each on one H100.", "a search for single sites' forms with the learned potential PET-MAD-S 1.6, which only proposes structures, 2 runs (95 to 96 atoms): 63 to 268 s each on 4 vCPUs (AMD EPYC, Intel Xeon).", "r²SCAN relaxations of one site, in our DFT code, 2 runs (95 to 96 atoms): 33 to 129 s each on 8 vCPUs (AMD EPYC, AMD EPYC 9755)."]}